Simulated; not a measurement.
{"formula": "Y3IrPt2Sn3", "space_group": "P-62m", "property": "optical response and colour of a metal", "method": {"name": "r²SCAN", "program": "dft", "known_error": "In our tests on 21 metals, its reflectance near 633 nm missed the measured one by 4 percentage points in the median, but by 19 to 28 in copper, TiN and AuAl₂, and in an earlier test by 38 in VN."}, "notes": ["The spectrum is that of independent particles, without local fields or spin–orbit coupling. The free electrons' damping isn't calculated, but taken as 0.1 eV. The transitions between bands are smeared by 0.1 eV, and their lifetimes, which would smooth peaks and dips, are left out.", "A reflectance is a flat surface's at normal incidence, and the colour is that of its mirror reflection in daylight. They and ε are means over polarisations. The film is free-standing and has that mean ε, and the sunlight is AM1.5G. The sphere is far smaller than the wavelength, and a value for a range is a mean over photon energy. The dip is the lowest clear local minimum from 390 to 750 nm, and its place is only rough.", "The lowest plasmon is taken as the first energy at which ε₁ rises through zero with an ε₂ under 2, or under 5 if that zero is sharp. The strongest peak of energy loss can lie far higher. Over 8 eV ε₁ often grazes zero, so the plasmon can be many eV wide, and another zero could have counted. Its energy hasn't been tested against measurement."], "values": {"unscreened_plasma_energy_of_free_electrons_eV": 3.59, "least_unscreened_plasma_energy_over_polarisations_eV": 3.06, "polarisation_of_plasmon_and_onset": "along c", "lowest_plasmon_eV": 14.93, "interband_onset_eV": null, "reflectance_percent": {"450 nm": 44, "550 nm": 47, "633 nm": 48, "650 nm": 48}, "permittivity_at_633_nm": {"ε1": 11, "ε2": 19}, "dip_in_reflectance": {"wavelength_nm": 460, "reflectance_percent": 43}, "interband_ε2": {"0.5 eV": 14, "0.75 eV": 7.9, "1 eV": 10, "1.25 eV": 13, "1.5 eV": 19, "2 eV": 19, "3 eV": 17, "5 eV": 9.3}, "colour_CIELAB": {"L*": 74, "a*": 1, "b*": 3, "C*": 3}, "sunlight_absorbed_by_an_opaque_piece_percent": 53, "daylight_through_a_10_nm_film_percent": 25, "width_of_hyperbolic_range_eV": 0.0, "absorption_of_a_small_sphere_in_water_um2_per_um3": {"400 to 700 nm": 11, "700 to 1350 nm": 4.7}, "mean_interband_ε2_from_800_to_2500_nm": 12}, "structure": {"cell": {"a": 7.458, "c": 4.01}, "sites": [["Y", "3f", 0.4048, 0, 0], ["Ir", "1a", 0, 0, 0], ["Pt", "2d", "1/3", "2/3", 0.5], ["Sn", "3g", 0.7453, 0, 0.5]], "relaxed_in": "r²SCAN", "starting_structure": "a calculated one from the Open Quantum Materials Database"}, "ground_state": {"method": "r²SCAN", "program": "dft", "energy_above_hull_meV_per_atom": 0, "magnetic_order": "none"}, "notes_on_the_results": {"notes": ["The free electrons' plasma energy is 3.59 eV (3.1 across c and 4.5 along c). The plasmon is given for light polarised along c, where the crystal conducts best. That polarisation's ε₁ first rises through zero at 0.96 eV, but with an ε₂ of 5.4 that is too damped to count as a plasmon. The lowest zero that is sharp, or has little loss, is the plasmon at 14.93 eV.", "Up to 8 eV, the mean ε₂ of the transitions between bands has local peaks of 19 at 2.0 eV and 19 at 3.2 eV. For light polarised along c, the ε₂ of the transitions between bands is already over 1 at 0.3 eV, the lowest energy that is looked at, so no onset is given. A clear window, in which it stays under 1 just above the plasmon, is looked for only where the plasmon lies under 5 eV.", "Between 0.5 and 5 eV, a small sphere of it in water absorbs with its most prominent peak at 0.91 eV, where its cross-section for each volume is 8.3 μm² per μm³ and ε is −3.2 + 5.3i for the polarisation that absorbs most. By 5 eV that cross-section has risen further, to 54. The sphere's plasmon needs ε₁ near −3.5 and a small ε₂.", "From 4.72 eV to 5.41 eV, ε₁ is negative for one polarisation and positive for another, and that is the widest of several such stretches. But to count as hyperbolic it has to be larger in size than ε₂ in both, and no such range is 0.05 eV wide. Within that stretch it comes nearest at 5.21 eV, where ε is −2.1 + 8.2i across c and 2.1 + 8.6i along c."]}, "run_times": {"this_property": ["r²SCAN single point with independent-particle optics (9 atoms, 396 k-points, 152 bands, k·p interpolation between the k-points): 1.8 min on 4 vCPUs (AMD EPYC)."]}}